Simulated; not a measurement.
{"series": "Single impacts of Kr at 25 eV on GaN(0001), with three Cl for every four top Ga atoms, along the normal", "what_changes": "the aim", "about": "These values are gathered from the members' own records, and the series may have further members that aren't given here. A pair of members is compared in the methods that have both. The methods disagree on it if two put it in opposite orders, each by more than any stated margin, and it's otherwise too close to tell if one is within that margin. Signs are counted likewise. A percentage is null where the mean size is within the margin. Agreement between methods doesn't show that they're right.", "quantities": [{"quantity": "the share of its energy that the projectile takes away, in %", "methods_and_checks": ["Each value is from one trajectory of a neutral atom into a slab at rest, by Born–Oppenheimer dynamics in VASP in the functional that is named. It hasn't been checked against measurements. The periodic cells are small, which can change what leaves and the damage. Such cells were tested against much larger ones with Ar, on a learned potential. Where either cell lost an atom off its top, both lost as many in about 70%. The counts of broken bonds differed by 28% of their mean. Bonds are judged by distance."], "members": [{"member": "a point 0.1 Å from the highest Ga atom", "note": "In r²SCAN: The Kr is reflected, and keeps 1.86 eV (7.5% of its energy). Nothing else leaves within 703 fs. Its own record lists a doubt.", "r²SCAN": 7.5}, {"member": "point 1 of an evenly scattered sequence", "note": "In r²SCAN: The Kr is reflected, and keeps 3.71 eV (14.9% of its energy). Nothing else leaves within 392 fs. Its own record lists a doubt.", "r²SCAN": 14.9}]}, {"quantity": "the projectile's greatest depth beneath the host's highest atom, in Å", "methods_and_checks": ["Each value is from one trajectory of a neutral atom into a slab at rest, by Born–Oppenheimer dynamics in VASP in the functional that is named. It hasn't been checked against measurements."], "members": [{"member": "a point 0.1 Å from the highest Ga atom", "note": "Its own record lists a doubt.", "r²SCAN": -1.22}, {"member": "point 1 of an evenly scattered sequence", "note": "Its own record lists a doubt.", "r²SCAN": -1.1}]}, {"quantity": "the greatest kinetic energy of any of the slab's atoms, in eV", "methods_and_checks": ["Each value is from one trajectory of a neutral atom into a slab at rest, by Born–Oppenheimer dynamics in VASP in the functional that is named. It hasn't been checked against measurements."], "members": [{"member": "a point 0.1 Å from the highest Ga atom", "note": "Its own record lists a doubt.", "r²SCAN": 7.0}, {"member": "point 1 of an evenly scattered sequence", "note": "Its own record lists a doubt.", "r²SCAN": 5.43}]}, {"quantity": "the potential energy at the step with the greatest force on the projectile, in eV", "methods_and_checks": ["Single points in VASP on structures from one r²SCAN trajectory for each member, counted from the slab at rest and the projectile far away. All the methods share those structures, and what an impact leaves is partly chance, so their agreement doesn't make a jump between members a trend. No such energy has been checked against a measurement."], "members": [{"member": "a point 0.1 Å from the highest Ga atom", "note": "Its own record lists a doubt.", "r²SCAN": 9.7, "r²SCAN+rVV10": 9.4, "PBEsol": 8.83, "RPBE": 10.93}, {"member": "point 1 of an evenly scattered sequence", "note": "Its own record lists a doubt.", "r²SCAN": 9.8, "r²SCAN+rVV10": 9.48, "PBEsol": 8.87, "RPBE": 10.96}], "agreement": {"margin": 0.2, "all methods": {"on_each_member's_sign": {"agree": 2, "disagree": 0}, "on_each_pair's_order": {"agree": 0, "disagree": 0, "too_close_to_tell": 1}}, "r²SCAN+rVV10 against r²SCAN": {"on_each_member's_sign": {"agree": 2, "disagree": 0}, "on_each_pair's_order": {"agree": 0, "disagree": 0, "too_close_to_tell": 1}, "mean_difference": -0.31, "mean_absolute_difference_as_percent_of_the_mean_size": 3.2, "mean_absolute_difference_in_changes_between_members_as_percent_of_their_mean_size": null}, "PBEsol against r²SCAN": {"on_each_member's_sign": {"agree": 2, "disagree": 0}, "on_each_pair's_order": {"agree": 0, "disagree": 0, "too_close_to_tell": 1}, "mean_difference": -0.9, "mean_absolute_difference_as_percent_of_the_mean_size": 9.2, "mean_absolute_difference_in_changes_between_members_as_percent_of_their_mean_size": null}, "RPBE against r²SCAN": {"on_each_member's_sign": {"agree": 2, "disagree": 0}, "on_each_pair's_order": {"agree": 0, "disagree": 0, "too_close_to_tell": 1}, "mean_difference": 1.2, "mean_absolute_difference_as_percent_of_the_mean_size": 12.3, "mean_absolute_difference_in_changes_between_members_as_percent_of_their_mean_size": null}}}]}